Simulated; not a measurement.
{"formula": "NiV2S5", "space_group": "Cmcm", "property": "relaxed structure and formation energy", "method": {"name": "r²SCAN+rVV10", "program": "dft", "known_error": "On layered crystals in our tests, it missed measured formation enthalpies by 0.08 eV per atom and volumes by 1.9% on average. Its competing phases and elements may have used any of our builds. Put on one zero, their energies agreed within 0.13 meV per atom in nine of ten, but about one magnetic run in fifty ended in another state."}, "notes": ["A learned potential took the relaxation's first steps, and DFT finished it. No distortion of lower symmetry was looked for, except any that an order of spins or orbitals brings, so the crystal may be unstable against one.", "The hull is built from a list of measured and predicted phases of these elements, in the same method. Most of those were relaxed by a learned potential and then loosely by DFT, which in a few left the potential's cell as it was.", "In our tests the cohesive energies of 22 transition metals missed by 0.4 eV per atom on average, and a compound carries its elements' errors in proportion.", "A label such as S1 counts that element's sites, in the structure's order.", "The formation energy is relative to ferromagnetic fcc Ni, bcc V and orthorhombic S₈.", "Our list of phases has no other structure of this formula, so none was compared."], "caution": "Some of these results are doubtful; see the notes after them.", "values": {"formation_energy_eV_per_atom": -0.854, "energy_above_hull_meV_per_atom": 103, "cohesive_energy_eV_per_atom": 4.62, "band_gap_eV": 0.0, "states_at_fermi_level_per_eV_per_atom": 0.15, "unenhanced_sommerfeld_coefficient_mJ_per_K2_per_mol_of_atoms": 0.35, "density_g_per_cm3": 3.8, "volume_Å3_per_atom": 17.53, "magnetic_order": "antiferromagnetic", "kind_of_order_is_decided_in_this_method": true, "net_moment_μB_per_formula_unit": 0.0, "dimensions_of_bonding": 2, "is_polar": false, "nearest_neighbours_Å": {"Ni–S": 2.15, "V–S": 2.32}, "neighbours": {"Ni": "4 S (2 at 2.15 and 2 at 2.18 Å) and 4 V at 2.65 Å [NiS₄ tetrahedron, angles 95 to 114°]", "V": "6 S (2 at 2.32, 3 at 2.37 and 1 at 2.41 Å) and 2 Ni at 2.65 Å [VS₆ octahedron, angles 83 to 101°]", "S1": "2 Ni at 2.18 Å and 2 V at 2.37 Å", "S2": "1 Ni at 2.15 Å and 2 V at 2.32 Å", "S3": "3 V (2 at 2.37 and 1 at 2.41 Å)"}, "shortest_distances_of_other_pairs_Å": {"Ni–Ni": 3.21, "V–V": 3.21}, "lowest_mixture_of_other_formulas": [{"formula": "V5S8", "space_group": "C2/m", "share_of_atoms": 0.65, "formation_energy_eV_per_atom": -1.218, "structure_is_from": "the Materials Project"}, {"formula": "NiS2", "space_group": "Pa-3", "share_of_atoms": 0.263, "formation_energy_eV_per_atom": -0.46, "structure_is_from": "the Materials Project"}, {"formula": "Ni3S4", "space_group": "Fd-3m", "share_of_atoms": 0.087, "formation_energy_eV_per_atom": -0.506, "structure_is_from": "the Materials Project"}], "energy_above_that_mixture_meV_per_atom": 103}, "structure": {"cell": {"a": 3.205, "b": 12.028, "c": 14.551}, "sites": [["Ni", "4c", 0, 0.191, 0.25], ["V", "8f", 0, 0.2811, 0.607], ["S", "4c", 0, 0.8137, 0.25], ["S", "8f", 0, 0.0824, 0.1327], ["S", "8f", 0, 0.3467, 0.0498]], "relaxed_in": "r²SCAN+rVV10", "before_relaxation": {"source": "a guess, made by putting other elements into another crystal's structure, and relaxing or resizing it with learned potentials", "space_group": "Cmcm", "cell": {"a": 3.238, "b": 12.329, "c": 14.655}, "sites": [["Ni", "4c", 0, 0.1944, 0.25], ["V", "8f", 0, 0.2802, 0.6063], ["S", "4c", 0, 0.8128, 0.25], ["S", "8f", 0, 0.0876, 0.1326], ["S", "8f", 0, 0.3444, 0.0505]]}}, "notes_on_the_results": {"notes": ["The states at the Fermi level are averaged over about 0.1 eV. Its bands overlap so little that this average may be what gives it most of them, so they and the Sommerfeld coefficient are only rough.", "Through its 4 S, Ni shares edges with 4 V, and corners with 2 Ni (Ni–S–Ni 95°). Through its 6 S, V shares edges with 2 Ni and 4 V, and a corner with 1 V (V–S–V 123°).", "The strongest bonds, judged by their lengths, form layers, and the shortest contact between those is S–S at 3.47 Å.", "The relaxed crystal is itself among the listed phases, one built by analogy with a form of Ta₂NiS₅.", "DFT often gives a metal weak moments that the real one lacks, so this one's may not be real.", "Any gap is under 0.05 eV, as the valence and conduction bands touch or nearly do. They are at most 0.03 eV apart.", "Its bands, in r²SCAN+rVV10, touch or overlap only slightly, and that functional can close a real gap."]}, "run_times": {"relaxation_and_ground_state": ["The learned potential PET-OMat, first guess at the structure, which DFT may not use (16 atoms): 10 s on 4 vCPUs (AMD EPYC).", "r²SCAN+rVV10 single point (16 atoms, 48 k-points, spin-polarised): 28 s on 4 vCPUs (AMD EPYC).", "r²SCAN+rVV10 single point, 21 runs (light settings): from 8 s (16 atoms, 225 k-points) to 45 s (32 atoms, 96 k-points, spin-polarised) on 16 vCPUs (AMD EPYC), summing to 9.0 min.", "r²SCAN+rVV10 relaxation, 6 runs (16 atoms): from 20 s (160 k-points, spin-polarised, 2 steps) to 94 s (300 k-points, spin-polarised, 4 steps) on 16 vCPUs (AMD EPYC), summing to 4.9 min.", "r²SCAN+rVV10 single point with band energies, 3 runs (16 atoms, 300 k-points, spin-polarised): from 45 s (bands at 25 k-points) to 74 s (bands at 189 k-points) on 16 vCPUs (AMD EPYC), summing to 2.8 min.", "Together these used 4.5 vCPU-hours."]}}